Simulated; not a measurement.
{"material": "amorphous Si₅₃La₃₀Hf₁₇ oxide", "family": "optical oxide films and glasses", "design": {"base": "Si", "second": "La", "second_percent": 30, "third": "Hf", "third_percent": 17, "fourth": null, "fourth_percent": 0}, "nominal_atomic_percent": {"Hf": 5.96, "La": 10.53, "O": 64.91, "Si": 18.6}, "method": "The learned potential PET-MAD-S 1.6 cooled 6 melts of about 98 atoms (starting temperature 3600 to 4200 K) at 78 to 93 K/ps, with its pressure corrected to DFT's, to 45% of their starting temperature, and then to 300 K in a few ps. r²SCAN+rVV10 then relaxed each glass's atoms and volume at 0 K. Springs kept the hot anions from pairing. So fast a quench leaves more disorder than a real glass has, and the composition may really crystallise or unmix. VASP then calculated the cells in r²SCAN+rVV10 at one k-point, without spin. A cell counts as relaxed if no force is over 0.15 eV/Å. A learned potential proposes how the ions follow a strain or a field, and directions in which it slides are pinned. That can leave one cell's modulus a fifth too high. The moduli are Voigt's averages, an upper bound. Neighbours are counted within 1.32 times the cation's usual distance to its three nearest anions, and their means are over the cations. The mean bond length averages each kind of bond's median. The formation energy is from the elements' crystals and molecules, whose runs had their own cutoff and k-meshes, with no correction. ε∞ and the Born charges are plain r²SCAN's. The spectrum is VASP's r²SCAN+U, with a U of 3 eV on La's 4f shell, in Dudarev's form. It is of independent electrons on a 2×2×2 mesh, with the empty bands raised by HSE06's shift from r²SCAN+U's levels. Tauc's line is fitted where α is 30,000 to 200,000 per cm, and no gap is given where it ends well below the cells' lowest transitions. The index is at 633 nm, from ε∞ in a finite field, with that spectrum's dispersion.", "check_against_measurements": {"summary": "Against measurements on dense films and bulk glasses of oxides and oxynitrides, this method's mean error, and its root-mean-square error in a change, were: density 1% low and 5% (45 cases); Young's modulus 18% low and 21% (29 cases); index 1% high and 3% (34 cases); dielectric constant κ 3% low and 37% (76 cases); Tauc gap 13% low and 23% (31 cases, and 1 with no value). Over amorphous materials of all sorts, they were 1% high and 2% for 50 bond lengths, and 1% high and 13% for 53 coordination numbers. No formation energy or thermal conductivity was compared. Those cases had no U on La, so the Tauc gap and the index with it haven't been compared with measurements.", "properties": {"density": {"bar": "met", "least_change_taken_as_resolved": "12%"}, "Young's modulus": {"bar": "missed, with an error in a change of 21% (23% among films), against a bar of 11% and 64% for predicting no change", "least_change_taken_as_resolved": "26%"}, "refractive index": {"bar": "missed, with an error in a change of 4.1% among films, against a bar of 3.5% and 19% for predicting no change", "least_change_taken_as_resolved": "7%"}, "dielectric constant κ": {"bar": "missed, with an error in a change of 37% (45% among films), against a bar of 15% and 90% for predicting no change", "least_change_taken_as_resolved": "57%"}, "Tauc gap": {"bar": "missed, with an error in a change of 23%, against a bar of 9% and 39% for predicting no change", "least_change_taken_as_resolved": "26%"}, "mean bond length": {"bar": "missed, with an error in a change of 2.7% among films, against a bar of 2% and 22% for predicting no change", "least_change_taken_as_resolved": "4%"}, "mean coordination number": {"bar": "missed, with an error in a change of 13% (15% among films), against a bar of 10% and 69% for predicting no change", "least_change_taken_as_resolved": "17%"}}}, "known_limit": "In the comparison with measurements, five of nine films with much La or Zr had a calculated κ of 1.6 to 1.8 times the measured one, though two of LaLuO₃ had a third too little. So a rise in κ that comes from adding either may not be real.", "density_g_per_cm3": {"mean": 4.78, "standard_error": 0.023, "cells": 6}, "youngs_modulus_gpa": {"mean": 78.382, "standard_error": 1.564, "cells": 6}, "refractive_index": {"mean": 1.766, "standard_error": 0.003, "cells": 4}, "static_dielectric_constant": {"mean": 11.636, "standard_error": 0.27, "cells": 4}, "tauc_gap_ev": {"mean": 6.229, "standard_error": 0.064, "cells": 4}, "mean_coordination": {"mean": 5.28, "standard_error": 0.036, "cells": 6}, "mean_bond_length_angstrom": {"mean": 2.076, "standard_error": 0.007, "cells": 6}, "formation_energy_ev_per_atom": {"mean": -3.358, "standard_error": 0.006, "cells": 6}, "reuss_lower_bound_on_youngs_modulus_gpa": 70.875, "neighbours": {"Hf": {"O": {"number": 6.0, "median_distance_angstrom": 2.087}}, "La": {"O": {"number": 7.129, "median_distance_angstrom": 2.521}}, "O": {"Hf": {"number": 0.548, "median_distance_angstrom": 2.087}, "La": {"number": 1.154, "median_distance_angstrom": 2.521}, "Si": {"number": 1.151, "median_distance_angstrom": 1.626}}, "Si": {"O": {"number": 4.009, "median_distance_angstrom": 1.626}}}, "spectrum": {"note": "Near and below the gap it includes the defect states that so fast a quench leaves.", "photon_energy_ev": [5.2, 5.7, 6.2, 6.7, 7.2, 7.7, 8.2, 8.7, 9.2], "epsilon_2": [0.001, 0.006, 0.037, 0.214, 0.757, 1.656, 2.491, 3.015, 3.181]}, "notes_on_the_results": {"remarks": ["HSE06's highest filled and lowest empty levels at Γ, which may be a defect's, lie 5.90, 6.13, 5.21, 5.85 eV apart in the cells. It puts the six levels on each side of the gap 1.16 eV further apart, on average, than r²SCAN+U does.", "Tauc's line is fitted to the cells' mean r²SCAN+U spectrum of independent electrons, raised by that much, where α is 30,000 to 200,000 cm⁻¹. α first reaches 10,000 cm⁻¹ at 6.40 eV and 100,000 cm⁻¹ at 7.10 eV.", "The cells' own indices are 1.768, 1.772, 1.766, 1.759, and those cells' mean density is 4.807 g/cm³."]}, "run_times": ["melt and quench on the learned potential PET-MAD-S 1.6 (with VASP's single points, to correct its pressure), 6 runs (97 to 102 atoms): 6,367 to 8,955 s each on 4 vCPUs (AMD EPYC, Intel Xeon).", "r²SCAN+rVV10 relaxation in VASP, 6 runs (97 to 102 atoms): 442 to 1,055 s each on 16 vCPUs (AMD EPYC, Intel Xeon).", "r²SCAN response to a field in VASP, 4 runs (97 atoms): 1,125 to 2,959 s each on 16 vCPUs (AMD EPYC, Intel Xeon).", "r²SCAN response to a field in VASP (again, by damped steps, as the Born charges had missed their sum rule) (97 atoms): 1,361 s on 16 vCPUs (Intel Xeon).", "r²SCAN+rVV10 force constants in VASP, 4 runs (97 atoms): 776 to 2,287 s each on 16 vCPUs (AMD EPYC, Intel Xeon).", "r²SCAN+rVV10 elastic constants in VASP, 6 runs (97 to 102 atoms): 1,047 to 1,585 s each on 16 vCPUs (AMD EPYC, Intel Xeon).", "HSE06 levels in VASP, 4 runs (97 atoms): 231 to 319 s each on 16 vCPUs (AMD EPYC, Intel Xeon).", "r²SCAN+U levels in VASP, 4 runs (97 atoms): 150 to 240 s each on 4 vCPUs (AMD EPYC).", "r²SCAN+U optical spectrum in VASP, 4 runs (97 atoms): 486 to 1,235 s each on 16 vCPUs (AMD EPYC)."]}